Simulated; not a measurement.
{"formula": "Ni3Ga7", "space_group": "Im-3m", "property": "Seebeck coefficient against doping and temperature", "of": {"carriers": "holes"}, "method": {"name": "Boltzmann equation at a constant relaxation time, on HSE06's bands with spin–orbit coupling, as our own script fitted them to its levels and r²SCAN's", "program": "The DFT code and BoltzTraP2 26.3.1", "known_error": "In our tests on five undoped semimetals at 300 K, it had the wrong sign in two, and missed the measured coefficients by 8 to 79 μV/K, while it gave another, Fe₂VAl, a false gap of about 1 eV. In later tests with the DFT code on ScAs and WSi₂, whose bands overlap by over 1 eV, it had the right signs, and missed their small coefficients by up to 7 μV/K. Our only test on a doped crystal whose bands overlap by over 0.1 eV in r²SCAN was Cu₃SbSe₄, which is really a semiconductor, and there it missed measured coefficients by up to 370 μV/K."}, "notes": ["Each mass is that of one parabolic band with as many holes and the same conductivity or Seebeck coefficient. Those are of the holes alone, and count the undoped crystal's own among them.", "While one sign of carrier conducts, the coefficient depends on how the relaxation time changes with energy, and not on its length. The second set of values has scattering in proportion to the density of states, which in doped crystals missed measurements by more, nearly always falling short, and sometimes had the wrong sign. Among undoped semimetals it had the measured sign in CoSi, NbP, NbAs, TaAs and ScAs, but on r²SCAN's bands not in Fe₂VAl.", "Doping only moves the Fermi level in the static crystal's bands, which is crude at 10²¹ per cm³. Phonon drag and polarons are left out, and whether the crystal can be so doped or so heated isn't calculated.", "The remaining notes are on the crystal's structure and ground state.", "A real form can lie above another if it is made at high pressure or temperature. DFT can also misrank two forms, as r²SCAN puts rutile above anatase, and hcp Co above bcc."], "caution": "Some of these results are doubtful; see the notes after them.", "structure": {"cell": {"a": 8.364}, "sites": [["Ni", "12e", 0.3505, 0, 0], ["Ga", "12d", 0.25, 0, 0.5], ["Ga", "16f", 0.1609, 0.1609, 0.1609]], "relaxed_in": "r²SCAN", "starting_structure": "a calculated one from the Materials Project"}, "values": {"net_doping_per_cm3": [1e+18, 1e+19, 1e+20, 1e+21], "seebeck_coefficient_microvolt_per_K": {"300 K": [-3, -3, -3, 0], "600 K": [-2, -2, -2, -4], "900 K": [-4, -4, -4, -6]}, "seebeck_coefficient_with_scattering_by_density_of_states_microvolt_per_K": {"300 K": [-13, -13, -13, -14], "600 K": [-22, -23, -23, -29], "900 K": [-31, -31, -32, -38]}, "conductivity_over_relaxation_time_1e18_per_ohm_m_s": {"300 K": [610, 610, 600, 610], "600 K": [610, 610, 600, 600], "900 K": [600, 600, 600, 590]}, "undoped_seebeck_coefficient_microvolt_per_K": {"300 K": -3, "600 K": -2, "900 K": -4}, "undoped_seebeck_coefficient_with_scattering_by_density_of_states_microvolt_per_K": {"300 K": -13, "600 K": -22, "900 K": -31}, "undoped_conductivity_over_relaxation_time_1e18_per_ohm_m_s": {"300 K": 610, "600 K": 610, "900 K": 600}, "undoped_carriers_of_each_sign_per_cm3": {"300 K": 3e+21, "600 K": 3e+21, "900 K": 3.1e+21}, "fermi_level_below_the_valence_band_top_eV": {"300 K": [1.81, 1.81, 1.82, 1.89], "600 K": [1.81, 1.81, 1.82, 1.89], "900 K": [1.8, 1.8, 1.81, 1.88]}, "conductivity_mass_in_electron_masses": {"300 K": [0.34, 0.34, 0.34, 0.36], "600 K": [0.35, 0.35, 0.35, 0.37], "900 K": [0.36, 0.36, 0.36, 0.38]}, "seebeck_mass_in_electron_masses": {"300 K": [0.83, 0.83, 0.83, 0.75], "600 K": [0.76, 0.76, 0.76, 0.74], "900 K": [0.72, 0.72, 0.73, 0.75]}, "highest_power_factor_over_relaxation_time_1e10_W_per_m_K2_s": {"300 K": 0.096}, "doping_at_that_power_factor_per_cm3": {"300 K": 7e+20}, "seebeck_coefficient_at_that_power_factor_microvolt_per_K": {"300 K": 1}, "overlap_of_these_bands_eV": 2.48}, "ground_state": {"method": "r²SCAN", "program": "dft", "energy_above_hull_meV_per_atom": 30, "magnetic_order": "none"}, "notes_on_the_results": {"notes": ["The bands are r²SCAN's, corrected by a fit to HSE06's own levels at 46 k-points. Near the edges the fit misses a point that is left out of it by about 11 meV, on average.", "The bands have an overlap of 2.48 eV, against an overlap of 2.15 eV in r²SCAN with spin–orbit coupling. A narrow gap or an overlap can change much with the method, and these results with it.", "Within 0.3 eV of their top, the valence bands have maxima at Γ (one valley) and at Γ (one valley, 0.14 eV lower). Near the conduction band's bottom the fit misses one of HSE06's own levels by 27 meV.", "BoltzTraP2 interpolated the bands from 516 k-points that symmetry leaves distinct, and misses further points in and around the overlap by about 10 meV.", "If the real crystal has a gap, even HSE06 may leave it too narrow or closed, since the structure was relaxed without one, which can move the bonds that set it.", "The undoped crystal's own electrons and holes change the coefficient by 10 μV/K or more up to 10²⁰ per cm³ at 300 K, up to 10²¹ at 600 K and up to 10²¹ at 900 K, and the second set's often at heavier doping and lower temperature too. Those values, of which some even have their sign reversed, hang on the overlap, and on giving electrons and holes the same relaxation time.", "The undoped values hang on the overlap, and the coefficient above all on the assumption that electrons and holes have the same relaxation time.", "The highest power factor is sought among the dopings of 10¹⁷ to 10²¹ per cm³ that give the coefficient the carriers' own sign, and leave the Fermi level within 0.5 eV of the overlap. At 600 and 900 K there is no such doping. At 300 K its coefficient is under 100 μV/K in size, so the carriers' own conduction of heat would leave a poor thermoelectric.", "The remaining notes are on the crystal's structure and ground state.", "The crystal lies 30 meV per atom above another structure of this formula, one from our own calculations in space group R-3m."]}, "run_times": {"this_property": ["r²SCAN+SOC single point with band energies, 15 runs (20 atoms, 6×6×6 k-mesh): from 23 s (bands at 4 k-points) to 79 s (bands at 52 k-points) on 16 vCPUs (AMD EPYC), summing to 14 min.", "Gaussian-process model of a hybrid's correction to the bands, 4 runs: 2 s each on 4 vCPUs (AMD EPYC), summing to 8 s.", "HSE06+SOC single point with band energies, 7 runs (20 atoms, 3×3×3 k-mesh, bands at 6 k-points, light settings): 1.9 to 2.3 min each on 32 vCPUs (AMD EPYC), summing to 14 min.", "BoltzTraP2, band interpolation and Boltzmann transport (20 atoms, 32 bands, 516 irreducible k-points): 12 s on 4 vCPUs (AMD EPYC).", "BoltzTraP2, band interpolation and search for valleys (20 atoms, 32 bands, 516 irreducible k-points): 7 s on 4 vCPUs (AMD EPYC).", "Together these used 11 vCPU-hours."]}}